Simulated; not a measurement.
{"formula": "NiPt3B", "space_group": "R-3m", "property": "plasma frequency and Fermi velocity", "method": {"name": "r²SCAN", "program": "The DFT code and BoltzTraP2 26.3.1", "known_error": "In our tests on 28 metals, its plasma frequencies missed the measured ones by 13% in the median and were mostly too high, most of all in the magnets Fe and FeSn, at 1.7 and 2.6 times the measured."}, "notes": ["BoltzTraP2 interpolated the bands from 4312 irreducible k-points. The sums over the Fermi surface are at 300 K, without spin–orbit coupling, averaged over magnetic domains. The plasma frequency is Drude's, unscreened. All electrons are taken to have one mean free path λ, which isn't calculated. Correlations that make electrons heavier are left out.", "These are the figures of the magnetic order that is given, and can change much with that order.", "The remaining notes are on the crystal's structure and ground state.", "r²SCAN can give a metal moments that are too large, or that the real one lacks, and can choose the wrong order."], "structure": {"cell": {"a": 5.508, "c": 15.637}, "sites": [["Ni", "6c", 0, 0, 0.0878], ["Pt", "18h", 0.1665, 0.8335, 0.2416], ["B", "6c", 0, 0, 0.3335]], "relaxed_in": "r²SCAN", "starting_structure": "a calculated one from the Alexandria database"}, "values": {"plasma_frequency_eV": 3.57, "rms_fermi_velocity_1e5_m_per_s": 4.95, "resistivity_times_mean_free_path_1e-16_ohm_m2": 21.2, "lowest_plasma_frequency_eV": 3.39, "highest_plasma_frequency_eV": 3.91, "resistivity_times_mean_free_path_along_best_axis_1e-16_ohm_m2": 18.6, "resistivity_times_mean_free_path_along_worst_axis_1e-16_ohm_m2": 22.8}, "ground_state": {"method": "r²SCAN", "program": "dft", "energy_above_hull_meV_per_atom": 72, "magnetic_order": "antiferromagnetic"}, "notes_on_the_results": {"notes": ["The plasma frequency is 3.39 eV in the ab plane and 3.91 along c, with a root mean square of 3.57. On their own k-mesh, these sums have 0.27 states per eV and atom at the Fermi level.", "The resistivity times λ is 22.8 × 10⁻¹⁶ Ω m² in the ab plane and 18.6 along c, with a harmonic mean of 21.2."]}, "run_times": {"this_property": ["r²SCAN single point with band energies, 26 runs (20 atoms, 336 k-points, spin-polarised): from 69 s (bands at 84 k-points) to 4.3 min (bands at 320 k-points) on 16 vCPUs, summing to 66 min.", "BoltzTraP2, band interpolation and Boltzmann transport, 4 runs (20 atoms, 18 bands): from 4 s (84 irreducible k-points) to 14 s (1,554 irreducible k-points) on 4 vCPUs (AMD EPYC), summing to 29 s.", "BoltzTraP2, band interpolation and Boltzmann transport (20 atoms, 18 bands, 4,312 irreducible k-points): 1.8 min on 32 vCPUs (AMD EPYC).", "Together these used 19 vCPU-hours."]}}